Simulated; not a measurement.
{"formula": "Sr3Al2Si2", "space_group": "Immm", "property": "electric field gradients and quadrupole couplings", "method": {"name": "r²SCAN", "program": "dft", "known_error": "In our tests on 74 crystals, 83 quadrupole couplings of various elements lay typically 10% from the measured ones, and within 25% four times in five, though small ones can be far off."}, "notes": ["The gradients are for atoms at rest. Vzz is the tensor's principal value of largest size. A coupling is the size of eQVzz/h, for the isotope's tabulated quadrupole moment Q (Stone, IAEA, INDC(NDS)-0833, 2021). A site's number counts its element's sites in the structure's order."], "caution": "Some of these results are doubtful; see the notes after them.", "structure": {"cell": {"a": 4.206, "b": 4.854, "c": 19.182}, "sites": [["Sr", "2a", 0, 0, 0], ["Sr", "4j", 0.5, 0, 0.1849], ["Al", "4i", 0, 0, 0.4332], ["Si", "4j", 0.5, 0, 0.3612]], "relaxed_in": "r²SCAN", "starting_structure": "a measured one from the Crystallography Open Database"}, "values": {"sites": {"Sr1": {"Vzz_1e21_V_per_m2": -3.77, "asymmetry": 0.55, "isotope": "87Sr", "quadrupole_coupling_size_MHz": 27.8, "highest_NQR_line_MHz": 4.52}, "Sr2": {"Vzz_1e21_V_per_m2": 0.2, "asymmetry": 0.65, "isotope": "87Sr", "quadrupole_coupling_size_MHz": 1.47, "highest_NQR_line_MHz": 0.237}, "Al": {"Vzz_1e21_V_per_m2": -1.15, "asymmetry": 0.98, "isotope": "27Al", "quadrupole_coupling_size_MHz": 4.08, "highest_NQR_line_MHz": 1.08}, "Si": {"Vzz_1e21_V_per_m2": -0.35, "asymmetry": 0.38}}}, "ground_state": {"method": "r²SCAN", "program": "dft", "energy_above_hull_meV_per_atom": 0, "magnetic_order": "none"}, "notes_on_the_results": {"notes": ["By Löwdin's projections, Al's p orbital along the axis of Vzz holds 0.76 electrons, and the two across it 0.75 each on average. These counts move charge from anions to cations, so they compare only between sites with like neighbours, and to about 0.03 electron. So small an imbalance says little about the gradient.", "At Sr1, Sr2 and Si, a coarser mesh of k-points may change the gradient by up to a quarter, or by 0.04 × 10²¹ V/m² where it is small.", "Where the asymmetry is near 1, Vzz's sign and axis say little."]}, "run_times": {"this_property": ["r²SCAN single point with electric field gradients, 2 runs (7 atoms): 3 s (1,125 k-points) and 5 s (2,160 k-points) on 16 vCPUs (AMD EPYC).", "r²SCAN single point (7 atoms, 480 k-points): 17 s on 4 vCPUs (Intel Xeon).", "Together these used 3.3 vCPU-minutes."]}}